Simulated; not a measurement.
{"formula": "CoGa2IO8", "space_group": "Cmmm", "property": "band gap", "method": {"name": "HSE06, without phonons or spin–orbit coupling, but for the values that name the coupling", "program": "dft", "known_error": "In our tests on eight compounds of Cr, Fe, Co or Ni without moments, HSE06's gap was always wider than the measured one, by 0.5 to 2.3 eV, about as much as it lay above plain r²SCAN's."}, "notes": ["If this gap lies between the filled and the empty d levels of Co, HSE06 may overstate it, since in pyrite it sets such levels over 1 eV farther apart than GW does (Zhang and Jiang, 2021, Front. Chem. 9, 747972).", "The change that spin–orbit coupling makes to the gap is from HSE06 made self-consistent with it.", "Coordinates of k are in the reciprocal axes of the conventional cell."], "caution": "The crystal's structure or ground state is in some doubt; see the notes after the results.", "structure": {"cell": {"a": 6.276, "b": 6.661, "c": 5.843}, "sites": [["Co", "2a", 0, 0, 0], ["Ga", "4l", 0, 0.5, 0.2355], ["I", "2d", 0, 0, 0.5], ["O", "4g", 0.2993, 0, 0], ["O", "4h", 0.3049, 0, 0.5], ["O", "8n", 0, 0.1846, 0.2542]], "relaxed_in": "r²SCAN", "starting_structure": "a calculated one from the Alexandria database"}, "values": {"band_gap_eV": 2.23, "gap_type": "indirect", "valence_top_at": "zone-boundary point k = (0, 1, 0)", "conduction_bottom_at": "Γ", "least_direct_gap_eV": 2.5, "least_direct_gap_at": "Γ", "band_gap_with_spin_orbit_eV": 2.24, "least_direct_gap_with_spin_orbit_eV": 2.5}, "ground_state": {"method": "r²SCAN", "program": "dft", "energy_above_hull_meV_per_atom": 37, "band_gap_eV": 0.73, "band_gap_with_spin_orbit_eV": 0.74, "magnetic_order": "none", "kind_of_order_is_decided_in_this_method": false}, "notes_on_the_results": {"notes": ["The remaining notes are on the crystal's structure and ground state.", "A rougher run with a net moment of 2 μB held in the primitive cell lay 23 meV per atom lower, so a state with moments probably lies lower."]}, "run_times": {"this_property": ["HSE06 single point with band energies (12 atoms, 180 k-points, bands at 7 k-points): 11 s on 16 vCPUs (AMD EPYC).", "HSE06 single point (12 atoms, 32 k-points): 9 s on 16 vCPUs (Intel Xeon).", "HSE06+SOC single point (12 atoms, 32 k-points): 66 s on 16 vCPUs (Intel Xeon).", "Together these used 23 vCPU-minutes."]}}